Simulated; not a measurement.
{"formula": "Pb2Ti3O8", "space_group": "C2/m", "property": "point defect", "of": {"defect": "Pb vacancy"}, "method": {"name": "HSE06 supercell at one k-point, with the atoms held where r²SCAN+rVV10 left them after a search in PBEsol, and corrected for its size", "program": "VASP 6.6.1, with our DFT code for the band gap and the permittivities, and pydefect 0.10.1 for the correction", "known_error": "This sort of defect wasn't checked systematically, but donors' levels deeper than 0.1 eV were 0.3 eV from measured ones on average, and anion vacancies' 0.5 eV."}, "notes": ["Charges from +4 to −2 were calculated, in a supercell of 65 atoms whose images lie 9.7 Å apart. There, at one mean-value k-point, away from Γ, VASP relaxed 32 defect structures with PBEsol, and then, with r²SCAN+rVV10, the best at each charge that the defect held. A relaxation stops, often at its first step in the second functional, once it is predicted to gain under 4 meV more in the first or 8 meV in the second, and that gain is counted. One that runs out of steps may have up to 50 meV left. The size correction (after Kumagai and Oba) uses a static permittivity of 27 to 83 by axis.", "In such a compound of Pb and Ti, HSE06's gap may be too wide as well as too narrow, and the levels' depths err with it.", "The remaining notes are on the crystal's structure and ground state.", "The gap in r²SCAN+rVV10 is typically 20 to 30% too narrow, by our tests."], "caution": "Some of these results are doubtful; see the notes after them.", "values": {"host_band_gap_eV": 2.81, "stable_charges": [3, 2, -2], "transition_levels": [{"charges": "+3/+2", "above_valence_band_eV": 0.04, "below_conduction_band_eV": 2.78}, {"charges": "+2/-2", "above_valence_band_eV": 0.3, "below_conduction_band_eV": 2.52}]}, "structure": {"cell": {"a": 12.214, "b": 5.999, "c": 5.133, "beta": 109.71}, "sites": [["Pb", "4i", 0.2933, 0, 0.8368], ["Ti", "2a", 0, 0, 0], ["Ti", "4h", 0, 0.2591, 0.5], ["O", "4i", 0.0874, 0, 0.3974], ["O", "4i", 0.4022, 0, 0.5365], ["O", "8j", 0.0905, 0.2273, 0.8908]], "relaxed_in": "r²SCAN+rVV10", "starting_structure": "a calculated one, made by putting other elements into a structure from the Materials Project or the Crystallography Open Database and relaxing it with the learned potential PET-OMat"}, "ground_state": {"method": "r²SCAN+rVV10", "program": "our DFT code", "energy_above_hull_meV_per_atom": 39, "magnetic_order": "none"}, "notes_on_the_results": {"notes": ["VASP then ran HSE06 on six of the defect's structures and on the perfect cell, with the atoms held. Those are the states that were stable in r²SCAN or might become so, and the hybrid hasn't tested any other charge. The valence-band top is the perfect cell's highest level, moved by r²SCAN's step from its k-point to the true top, and the gap of 2.8 eV is HSE06's by our DFT code. These values leave out spin–orbit coupling, which narrows the ground state's gap by 0.06 eV.", "As the Fermi level rises through the gap, the defect's charge goes from +3 to +2, then −2. (+3/+2) lies 0.04 eV above the valence-band top and 2.78 eV below the conduction-band bottom. (+2/−2) lies 0.30 eV above the valence-band top and 2.52 eV below the conduction-band bottom. It takes more than one electron at once (negative U), and there the charge +1 lies 0.26 eV higher, 0 lies 0.12 eV higher and −1 lies 0.28 eV higher by a hydrogen-like estimate.", "Counting from the valence-band top, the study from r²SCAN+rVV10's energies, in the same gap, has (+3/+2) at 0.06 eV; (+2/−2) at 0.24 eV. Not all of that study's levels are settled.", "At a charge of −2, its 4 nearest O (at first 2.30 to 2.75 Å away) move about 0.05 Å outwards. At a charge of +2, its 4 nearest O (at first 2.30 to 2.75 Å away) move by up to 0.3 Å outwards and 0.1 Å inwards. At a charge of +3, with one unpaired electron and 39% of the atoms' spin on one Pb and one O, its 4 nearest O (at first 2.30 to 2.75 Å away) move by up to 0.3 Å outwards.", "At a charge of 0 or above, the vacancy's holes can bond the anions around it in many ways. So further starting structures brought those anions together, or moved one towards the empty site. The most promising new structures, if any, were also relaxed in r²SCAN+rVV10, and count where it finds them clearly lower. A still lower one isn't ruled out. That near the valence-band top, and at so high a charge, (+3/+2) and (+2/−2) may not lie in the gap at all, given the error of the correction for the cell's size."]}, "run_times": {"this_property": ["Our DFT code, r²SCAN single point, 2 runs (13 atoms): 8 s (60 k-points) and 14 s (240 k-points) on 4 vCPUs (Intel Xeon 6975P-C).", "Our DFT code, r²SCAN single point with band energies, 3 runs (13 atoms): from 10 s (60 k-points, bands at 10 k-points) to 32 s (60 k-points, bands at 116 k-points) on 4 vCPUs, summing to 56 s.", "Our DFT code, HSE06 single point (13 atoms, 60 k-points): 39 s on 16 vCPUs (AMD EPYC).", "Our DFT code, r²SCAN DFPT Γ-point phonons, permittivity and Born charges with their ground state (13 atoms, 84 k-points, further k-points of its own for the field's response): 1.9 min on 4 vCPUs (Intel Xeon Platinum 8488C).", "pydefect, finite-size charge corrections, 48 runs: 2 to 5 s each on 4 vCPUs (AMD EPYC), summing to 2.1 min.", "Its runs, timed or not, include those on the perfect crystal, and the semilocal search for the defect's structures."]}}